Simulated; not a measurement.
{"series": "Ti(CH3CH(CH3)O)* → Ti(CH3CH(CH2)O)* + H*, on the clean faces of conductors", "what_changes": "the face", "about": "These values are gathered from the members' own records, and the series may have further members that aren't given here. A pair of members is compared in the methods that have both. The methods disagree on it if two put it in opposite orders, each by more than any stated margin, and it's otherwise too close to tell if one is within that margin. Signs are counted likewise. A percentage is null where the mean size is within the margin. Agreement between methods doesn't show that they're right.", "quantities": [{"quantity": "the reaction's energy, in eV", "methods_and_checks": ["Plane-wave PAW DFT. rev-vdW-DF2 made the structures and vibrations, from starts that learned potentials proposed, and r²SCAN+rVV10, optB88-vdW and RPBE are single points on those structures. optB88-vdW is close kin to rev-vdW-DF2, so their agreement shows little, and RPBE has no dispersion, so it binds large fragments too weakly. A star marks what is adsorbed. Each fragment is alone in its cell on a clean face, where a film that grows is crowded and rough. Energies are electronic, with no zero-point energy unless they say so. Against 9 binding energies of H, O and small molecules on Ru, Rh and Ir, derived from measurements, the mean absolute error was 0.33 eV (29% of the mean size) in rev-vdW-DF2, 0.49 (43%) in r²SCAN+rVV10, 0.33 (29%) in optB88-vdW and 0.29 (25%) in RPBE. In rev-vdW-DF2, all of them were too strong. RPBE's error is mostly that of NH₃ and two alkanes, which it binds too weakly or not at all. In rev-vdW-DF2, 7 differences between them of over 0.2 eV (0.61 on average) were 25% off, and 100% had the right sign. So rev-vdW-DF2 missed our pass mark (0.2 eV and 25%, with differences under 50% off and 85% right in sign). Trends between faces are barely tested. No measured case had a halogen, a precursor or a large ligand, or was on Mo or a compound. In all 26 whole reactions that were checked against tabulated enthalpies (of metal halides, carbonyls and RuO₄), all four methods put the way from the gaseous precursor to the film too far uphill, by a mean 1.6 to 1.9 eV a molecule (47% to 57% of the mean size). Their spread doesn't show this error, and how it's shared among the steps is unknown."], "members": [{"member": "C54-TiSi₂(131)", "rev-vdW-DF2": 0.36, "r²SCAN+rVV10": 0.29, "optB88-vdW": 0.35, "RPBE": 0.39}, {"member": "Ti₅Si₃(0001)", "note": "Ti(CH3CH(CH3)O)* has no spin in r²SCAN+rVV10, which would make the slab a stronger magnet. Its energy includes rev-vdW-DF2's change with spin less the clean slab's, of -0.05 eV. Ti(CH3CH(CH3)O)* had the program's warning on its electronic state: unconfirmed state. Ti(CH3CH(CH2)O)* has no spin in r²SCAN+rVV10, which would make the slab a stronger magnet. Its energy includes rev-vdW-DF2's change with spin less the clean slab's, of -0.09 eV. H* has no spin in r²SCAN+rVV10, which would make the slab a stronger magnet. Its energy includes rev-vdW-DF2's change with spin less the clean slab's, of -0.03 eV. H* had the program's warning on its electronic state: changed order, unconfirmed state.", "rev-vdW-DF2": -1.53, "r²SCAN+rVV10": -1.61, "optB88-vdW": -1.46, "RPBE": -1.02}], "agreement": {"margin": 0.05, "all methods but RPBE": {"on_each_member's_sign": {"agree": 2, "disagree": 0}, "on_each_pair's_order": {"agree": 1, "disagree": 0}}, "all methods": {"on_each_member's_sign": {"agree": 2, "disagree": 0}, "on_each_pair's_order": {"agree": 1, "disagree": 0}}, "r²SCAN+rVV10 against rev-vdW-DF2": {"on_each_member's_sign": {"agree": 2, "disagree": 0}, "on_each_pair's_order": {"agree": 1, "disagree": 0}, "mean_difference": -0.075, "mean_absolute_difference_as_percent_of_the_mean_size": 7.9, "mean_absolute_difference_in_changes_between_members_as_percent_of_their_mean_size": 0.5}, "optB88-vdW against rev-vdW-DF2": {"on_each_member's_sign": {"agree": 2, "disagree": 0}, "on_each_pair's_order": {"agree": 1, "disagree": 0}, "mean_difference": 0.03, "mean_absolute_difference_as_percent_of_the_mean_size": 4.2, "mean_absolute_difference_in_changes_between_members_as_percent_of_their_mean_size": 4.2}, "RPBE against rev-vdW-DF2": {"on_each_member's_sign": {"agree": 2, "disagree": 0}, "on_each_pair's_order": {"agree": 1, "disagree": 0}, "mean_difference": 0.27, "mean_absolute_difference_as_percent_of_the_mean_size": 28.6, "mean_absolute_difference_in_changes_between_members_as_percent_of_their_mean_size": 25.4}}}, {"quantity": "the barrier, as the rise from the reactants to the highest of them, the top and the products, in eV", "methods_and_checks": ["Plane-wave PAW DFT. rev-vdW-DF2 made the structures and vibrations, from starts that learned potentials proposed, and r²SCAN+rVV10, optB88-vdW and RPBE are single points on those structures. optB88-vdW is close kin to rev-vdW-DF2, so their agreement shows little, and RPBE has no dispersion, so it binds large fragments too weakly. A star marks what is adsorbed. Each fragment is alone in its cell on a clean face, where a film that grows is crowded and rough. Energies are electronic, with no zero-point energy unless they say so. Against 15 barriers of small molecules on Ru, Rh, Ir and NiAl, derived from measurements (three are those of functionals that match molecular beams, one of them RPBE), the mean absolute error was 0.41 eV (46% of the mean size) in rev-vdW-DF2, 0.50 (55%) in r²SCAN+rVV10, 0.35 (39%) in optB88-vdW and 0.16 (18%) in RPBE. On average rev-vdW-DF2 put the 7 from the gas 0.56 eV (77%) too low, the 5 splittings on the surface 0.29 eV (31%) too low and the 3 recombinations 0.28 eV (22%) too high. In rev-vdW-DF2, 29 differences between them of over 0.2 eV (0.87 on average) were 58% off, and 86% had the right sign. So rev-vdW-DF2 missed our pass mark (0.2 eV and 25%, with differences under 50% off and 85% right in sign). RPBE met it. Trends between faces are barely tested. No measured case had a halogen, a precursor or a large ligand, or was on Mo or a silicide. In all 26 whole reactions that were checked against tabulated enthalpies (of metal halides, carbonyls and RuO₄), all four methods put the way from the gaseous precursor to the film too far uphill, by a mean 1.6 to 1.9 eV a molecule (47% to 57% of the mean size). Their spread doesn't show this error, and how it's shared among the steps is unknown."], "members": [{"member": "C54-TiSi₂(131)", "rev-vdW-DF2": 0.6, "r²SCAN+rVV10": 0.62, "optB88-vdW": 0.64, "RPBE": 0.68}, {"member": "Ti₅Si₃(0001)", "note": "Ti(CH3CH(CH3)O)* has no spin in r²SCAN+rVV10, which would make the slab a stronger magnet. Its energy includes rev-vdW-DF2's change with spin less the clean slab's, of -0.05 eV. Ti(CH3CH(CH3)O)* had the program's warning on its electronic state: unconfirmed state. Ti(CH3CH(CH2)O)* has no spin in r²SCAN+rVV10, which would make the slab a stronger magnet. Its energy includes rev-vdW-DF2's change with spin less the clean slab's, of -0.09 eV. H* has no spin in r²SCAN+rVV10, which would make the slab a stronger magnet. Its energy includes rev-vdW-DF2's change with spin less the clean slab's, of -0.03 eV. H* had the program's warning on its electronic state: changed order, unconfirmed state. The top has no spin in r²SCAN+rVV10, which would make the slab a stronger magnet. Its energy includes rev-vdW-DF2's change with spin less the clean slab's, of -0.06 eV. The top had the program's warning on its electronic state: unconfirmed state.", "rev-vdW-DF2": 0.62, "r²SCAN+rVV10": 0.63, "optB88-vdW": 0.68, "RPBE": 0.95}], "agreement": {"margin": 0.05, "all methods but RPBE": {"on_each_member's_sign": {"agree": 2, "disagree": 0}, "on_each_pair's_order": {"agree": 0, "disagree": 0, "too_close_to_tell": 1}}, "all methods": {"on_each_member's_sign": {"agree": 2, "disagree": 0}, "on_each_pair's_order": {"agree": 0, "disagree": 0, "too_close_to_tell": 1}}, "r²SCAN+rVV10 against rev-vdW-DF2": {"on_each_member's_sign": {"agree": 2, "disagree": 0}, "on_each_pair's_order": {"agree": 0, "disagree": 0, "too_close_to_tell": 1}, "mean_difference": 0.015, "mean_absolute_difference_as_percent_of_the_mean_size": 2.5, "mean_absolute_difference_in_changes_between_members_as_percent_of_their_mean_size": null}, "optB88-vdW against rev-vdW-DF2": {"on_each_member's_sign": {"agree": 2, "disagree": 0}, "on_each_pair's_order": {"agree": 0, "disagree": 0, "too_close_to_tell": 1}, "mean_difference": 0.05, "mean_absolute_difference_as_percent_of_the_mean_size": 8.2, "mean_absolute_difference_in_changes_between_members_as_percent_of_their_mean_size": null}, "RPBE against rev-vdW-DF2": {"on_each_member's_sign": {"agree": 2, "disagree": 0}, "on_each_pair's_order": {"agree": 0, "disagree": 0, "too_close_to_tell": 1}, "mean_difference": 0.205, "mean_absolute_difference_as_percent_of_the_mean_size": 33.6, "mean_absolute_difference_in_changes_between_members_as_percent_of_their_mean_size": null}}}]}